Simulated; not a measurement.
{"title": "Selective deposition: Ru(EtCp)₂ [bis(ethylcyclopentadienyl)ruthenium] on a layer of the inhibitor SiMe₃(NMe₂) [(dimethylamino)trimethylsilane] on bare Ir(111)", "layer": {"each_molecule_binds_by": "SiMe₃(NMe₂) → SiC₅H₁₄N* + ½ H₂", "molecules_in_the_full_cell": 3, "molecules_per_nm2": 1.9, "note": "The layer is taken as given here, whether or not it would form and last at a process's temperature."}, "notation": "A star marks what is bound to the surface, and an inhibitor's group is written as its formula in square brackets.", "series": [{"series": "Selective deposition: Ru(EtCp)₂ [bis(ethylcyclopentadienyl)ruthenium] on a layer of SiMe₃(NMe₂) [(dimethylamino)trimethylsilane] on each surface", "what_changes": "the surface"}, {"series": "Selective deposition: each precursor on a layer of SiMe₃(NMe₂) [(dimethylamino)trimethylsilane] on bare Ir(111)", "what_changes": "the precursor"}, {"series": "Selective deposition: Ru(EtCp)₂ [bis(ethylcyclopentadienyl)ruthenium] on a layer of each inhibitor on bare Ir(111)", "what_changes": "the inhibitor"}], "method": {"slab": "The slab was cut from the bulk crystal, with 4 atomic layers. The lowest 2 are held at the bulk's places. Its pattern was then repeated in a wider cell. Learned potentials proposed the layer's packing. For this record DFT relaxed all but the 50 held atoms of the slab's 163 (Ir₁₀₀Si₃C₁₅H₄₂N₃), in a periodic cell of 13.55 by 13.55 Å at 120° (1.59 nm²) that is 30 Å high. Those atoms and that height are the full layer's.", "dft": "Plane-wave PAW DFT, with a cutoff of 570 eV (around which the plane waves fade out), a 2×2 mesh of k-points shifted from Γ by 0.5 and 0.5 of a step, Gaussian smearing of 0.2 eV and a dipole correction. Each gas is one molecule in a box, at the same cutoff. Structures were converged on r²SCAN+rVV10's own forces, to 0.05 eV/Å, or at worst 0.1, unless a doubt says otherwise, by our optimiser, in which a learned potential only chooses the next point. Each energy is then a single point with a search for lower electronic states, magnetic ones included. The values in optB88-vdW and rev-vdW-DF2 are such single points on r²SCAN+rVV10's structures, and not those methods' own minima or saddles.", "search": "The structures were proposed by the potential PET-MAD (PET-MAD-S 1.6, learned from r²SCAN without spin), with D3(BJ) added. For binding, the whole precursor was dropped on the layer from up to 30 starts, and the lowest were briefly annealed with the layer. A reaction's own start counts as bound too, unless the potential's way in to it has a hump that would hinder it. A lower start behind such a hump is noted, or listed as a reaction if it binds by over 1.8 eV. Each search's energies count from the lowest, in DFT, of a few forms of the layer alone, among them any lower one that it had itself made. These reactions were searched, unless a note says otherwise: the sort that is fastest on the clean face and up to two others, at the roomiest places that the layer leaves, and the likeliest of a few sorts of attack on the inhibitor. For each, the precursor was lowered into the layer from up to 30 starts, held with its bonds half made, and annealed. The lowest structures were climbed to saddles, or scanned along those bonds. Where the top was low, the precursor was also drawn back out by stages, to look for a higher point on its way in. DFT then converged the best path's top and its products, but didn't follow the path between them. A saddle has a negative curvature in DFT along the reacting bonds, and may have soft unstable motions besides. Where none was reached, the top is a structure that springs held, without the springs' energy, which can lie above or below the true saddle. Where the way in has a top too, the values are for the one whose free energy at 500 K is estimated to be higher, and each rate takes whichever is higher by its own method and temperature. A second learned potential also annealed some of the best structures, and its structure is used where DFT found that clearly lower. A lower pose or path, or another reaction altogether, may exist.", "states": "All of these are r²SCAN+rVV10's, unless a key names another method. An atom's number is its place in the cell, and a bonded neighbour is any atom within about 1.3 times the sum of the covalent radii, which at a saddle can be a mere contact. Energies count from the surface before the step, with any arriving gas far away. The dipole is the whole cell's, and is positive where its positive end is on top. The room above a site is the mean distance to the inhibitors' nearest heavy atom from points 1.5, 3 and 4.5 Å above it, each counted up to 6 Å. Positions are those of the precursor and the atoms that hold it, with the vacuum along +z.", "rates": "Rates are by transition-state theory, from each named method's energies on r²SCAN+rVV10's structures, with a value for each temperature. The spread is the range of the methods' logarithms. rev-vdW-DF2 and optB88-vdW are close kin, so their agreement shows little. Gases are ideal, with their translation, rigid rotation, symmetry number and spin. Estimated vibrations come from a rule of ours, which turns a gas's rigid motions into soft vibrations and is fitted to calculated ones, so their prefactors are only typical ones. On 919 calculated states, most of them outside that fit, it misses the free energy's thermal part by 12% on average (about 13-fold in a rate at 280 °C), and by far more with bulky ligands, so it's shifted to match a like calculated state where there is one. For a bulky precursor that is bonded or reacting on an insulator's layer, that shift instead comes from fits of ours to how tightly its structure is held, made on about 4,000 calculated states. With each face left out in turn, they miss those states' thermal part by 5% on average (about threefold in a rate at 250 °C). They're less sure in the most crowded states, and at a top that is no saddle. On a conductor's layer the same fits are used, and are less sure, since they were made on insulators. They're corrected there by half of their mean miss on the clean face, for that precursor or else for others. Every site is taken to cover 0.2 nm², to match the calculated one, to ignore its neighbours and to trap each molecule that strikes it while it's empty. Desorption follows from that by detailed balance. “At once” marks a constant over kT/h, about 10¹³ s⁻¹, where this theory fails and no spread is given. A reaction's rate is how fast an unreacted site is converted for good, if that were its only reaction. A product can fall back until its by-product leaves, or until a further step uses it up, which is assumed to take a second. Only the time that a site spends unreacted is counted, so a rate can exceed that step's. An H atom that splits off an arriving molecule on a metal is assumed not to return. The rate includes the wait for a molecule, so it can't exceed the collisions, and methods that all reach that limit may still differ on the barrier. Tunnelling, other conformers and a weakly bound molecule's free gliding are left out, so the spread isn't the whole error. These are single steps on an ideal face, and not rates of growth."}, "known_errors": ["This method's transition states missed our check against measurements: r²SCAN+rVV10 put 18 of 19, mostly of small molecules on silicon and metals, lower against the gas than experiments do, and was off by 0.38 eV on average (76% of their mean size, or 3.7 decades in a rate at 250 °C), and rev-vdW-DF2 by 0.30 eV (59%). A second check judged r²SCAN+rVV10's mean errors by pass marks that we fixed beforehand. Its measurements are mostly of small molecules, and its desorptions mostly of weakly bound ones, near 200 K. The 55 free-energy barriers to desorption from metals were 22% off, mostly too high, which passes, but is no better than guessing one value for all (rev-vdW-DF2 was 30% off, mostly too low, and misses). Without Au and Ag r²SCAN+rVV10's error is 32%, which would miss. The 31 on bare oxides and graphite were 18% off, which passes (rev-vdW-DF2 was 29% off, and misses). The 20 prefactors of desorption were 1.5 decades off, mostly too high, which only just passes, but is no better than guessing one value for all. The 16 free-energy barriers to a first reaction on metals were 26% off, mostly too low, which misses (rev-vdW-DF2 was 26% off, mostly too low, and misses). The 14 free-energy barriers to a layer's decomposition on metals were 51% off, mostly too high, which misses, and is no better than guessing one value for all (rev-vdW-DF2 was 50% off, and misses). The worst was four times too high, in a perfect layer that left its fragments no free site, and 3 more layers gave no value. The 10 chances that a precursor reacts at a collision were 4.2 decades off, too high in 8, which misses, and is no better than guessing one value for all (rev-vdW-DF2 was 4.0 decades off, too high in 8, and misses). About half of those references are our estimates from the dose that saturates a face, whereas the calculation is for its best site. The 12 chances that H₂ or CH₄ reacts at a collision with a metal were 1.6 decades off, too high in 12, which passes (rev-vdW-DF2 was 1.0 decades off, too high in 10, and passes). The 43 full layers' densities were 27% off, which misses. On metals the outcome was right for 42 of 43 molecules that react on heating, and 18 of 27 that leave whole, which misses. Another 5 of its slowest cases hadn't ended. No rate was checked for a precursor of Mo, Ru or Hf, on a native oxide, or for any precursor on a layer.", "The layer is one packing in a small periodic cell, on an ideal slab, and a missing molecule repeats in every cell. A real layer has a range of gaps, and boundaries and dirt, and can spread aside to make room. A co-reactant can also change it, as by hydrolysing a silane's remaining ligands. So these numbers don't say whether a real film grows. No barrier in a layer has been checked against a measurement.", "Forty cases on layers were searched again, from another seed and with twice the effort. In r²SCAN+rVV10, 76 bound states moved by 0.06 eV on average (5% of the binding), and three were lower by 0.2 to 0.9 eV. 126 reactions' tops moved by 0.15 eV (13% of their mean distance from the gas's level): 12 were lower by 0.2 to 1.3 eV, and 14 higher by 0.2 to 1.0. So the fastest rate at 250 °C moved over a hundredfold on 17 of 75 faces. Both searches share their potentials and their rules for sites, and can miss the same path.", "Outside the rates, energies are electronic ones, extrapolated to no smearing, with no zero-point, thermal or entropy terms and no spin–orbit coupling. They hold for this slab and coverage, and the slab's size wasn't varied for this case.", "These are calculated steps on ideal slabs, and no forecast of whether or where a film grows, even where the methods agree. A rule that we built on such steps called 22 of 50 published cases of selective deposition rightly (44%), where always saying “no selectivity” gets 25."], "on_the_full_layer": {"the_layer_alone": {"room_above_the_roomiest_site_Å": 2.9, "work_function_eV": 3.51, "dipole_e_Å": 1.88}, "binding": {"value": {"quantity": "adsorption energy of the whole precursor, which is negative where it binds", "eV": {"r²SCAN+rVV10": -0.89, "optB88-vdW": -1.03, "rev-vdW-DF2": -0.75}, "agreement": "The slab's 3 methods with dispersion agree on the sign, and span 0.28 eV, or 31% of r²SCAN+rVV10's value."}, "held_by": "no bond or hydrogen bond, going by distances", "shortest_distances_Å": {"its C to an inhibitor's H": 2.46}, "height_of_its_Ru_above_the_undisturbed_layer's_highest_heavy_atom_Å": 1.0, "bader_charge_of_the_bound_molecule_e": 0.0}, "reactions": [{"sort": "scission of its Ru–EtCp bond", "equation": "Ru(EtCp)₂ → Ru(EtCp)* + EtCp*"}, {"sort": "scission of one of its C–H bonds", "equation": "Ru(EtCp)₂ → C₁₄H₁₇Ru* + H*, by C–H scission", "outcome": "DFT converged a saddle, which in the learned potential leads from the whole precursor to the products. On the way in between the inhibitors, the potential found no hump that lay above both its own top of the reaction and a level 1.1 eV under the gas.", "values": [{"quantity": "energy of the saddle, from the layer and the gas apart", "eV": {"r²SCAN+rVV10": 0.6, "optB88-vdW": 0.69, "rev-vdW-DF2": 0.84}, "agreement": "The slab's 3 methods with dispersion agree on the sign, and span 0.24 eV, or 40% of r²SCAN+rVV10's value."}, {"quantity": "barrier, from the bound precursor to the saddle", "eV": {"r²SCAN+rVV10": 1.5, "optB88-vdW": 1.72, "rev-vdW-DF2": 1.59}, "agreement": "The slab's 3 methods with dispersion span 0.22 eV, or 15% of r²SCAN+rVV10's value."}, {"quantity": "that top less the same reaction's on the clean face, each from its own reactants apart, in its own cell and at its own best site, which needn't be the same one", "eV": {"r²SCAN+rVV10": 2.74, "optB88-vdW": 2.15, "rev-vdW-DF2": 2.38}, "agreement": "The slab's 3 methods with dispersion agree on the sign, and span 0.59 eV, or 22% of r²SCAN+rVV10's value."}, {"quantity": "reaction energy with all the products on the surface, from the layer and the gas apart", "eV": {"r²SCAN+rVV10": -0.15, "optB88-vdW": -0.08, "rev-vdW-DF2": 0.13}, "agreement": "The slab's 3 methods with dispersion disagree on the sign, and span 0.28 eV, or 187% of r²SCAN+rVV10's value."}], "states": [{"state": "the reaction's top", "energy_eV": 0.6, "lengths_Å": {"C168–H175": 1.55, "H175–Ir91": 1.59, "C168–Ir91": 2.27}, "height_of_its_Ru_above_the_undisturbed_layer's_highest_heavy_atom_Å": 1.8, "bonded_neighbours_Å": {"Ir91": "H175 1.59, C168 2.27, 9 Ir at 2.71 to 2.85", "C168": "H177 1.09, H176 1.09, C167 1.53, Ir91 2.27", "H175": "Ir91 1.59"}, "bader_charges_e": {"Ir91": 0.03, "C168": -0.1, "H175": 0.06}, "work_function_eV": 3.35, "dipole_e_Å": 2.02}, {"state": "the products on the surface", "energy_eV": -0.15, "lengths_Å": {"C168–H175": 4.97, "H175–Ir91": 4.91, "C168–Ir91": 2.14}, "height_of_its_Ru_above_the_undisturbed_layer's_highest_heavy_atom_Å": 1.5, "bonded_neighbours_Å": {"Ir91": "C168 2.14, 9 Ir at 2.71 to 2.83", "C168": "H177 1.09, H176 1.10, C167 1.52, Ir91 2.14", "H175": "Ir88 1.59"}, "bader_charges_e": {"Ir91": 0.08, "C168": -0.11, "H175": -0.12}, "work_function_eV": 3.47, "dipole_e_Å": 1.91}], "positions_Å": {"the reaction's top": "Ir91 1.33 8.60 12.79; Ru164 0.56 8.19 19.26; C165 0.49 10.21 18.43; C166 0.43 9.29 17.33; C167 1.31 9.33 16.12; C168 0.79 8.45 14.99; C169 -0.74 8.48 17.54; C170 -1.40 8.92 18.72; C171 -0.64 10.00 19.28; H172 1.25 10.97 18.56; H173 1.37 10.37 15.76; H174 2.33 9.06 16.40; H175 2.10 8.61 14.18; H176 -0.27 8.68 14.83; H177 0.86 7.40 15.24; H178 -1.07 7.69 16.88; H179 -2.31 8.52 19.13; H180 -0.87 10.55 20.17; C181 2.31 6.90 19.48; C182 2.30 7.86 20.54; C183 3.38 8.83 20.88; C184 4.52 8.17 21.65; C185 1.10 7.64 21.29; C186 0.37 6.57 20.69; C187 1.12 6.11 19.57; H188 3.09 6.78 18.75; H189 3.78 9.27 19.96; H190 2.96 9.65 21.46; H191 4.16 7.73 22.58; H192 5.31 8.89 21.89; H193 4.97 7.37 21.06; H194 0.79 8.21 22.16; H195 -0.58 6.18 21.03; H196 0.85 5.30 18.91"}}, {"sort": "an attack at the N that anchors the inhibitor, with a ligand going to the face's Ir", "equation": "[C₅H₁₄NSi]* + Ru(EtCp)₂ → EtCp* + [C₅H₁₄NSi]Ru(EtCp)*", "outcome": "Its products didn't keep their bonds as DFT relaxed them."}], "rates": {"celsius": [150, 250, 350], "gas_pressure_Pa": 10, "log10_collisions_with_a_site_per_second": [4.2, 4.1, 4.1], "the_whole_molecule": {"vibrations": "estimated", "entropy_of_adsorption_J_per_mol_K_at_250_C_and_1_bar": -198, "desorption": {"log10_prefactor_per_second_at_250_C": 18.2, "arrhenius_activation_energy_eV_at_250_C": {"r²SCAN+rVV10": 0.78, "rev-vdW-DF2": 0.64, "optB88-vdW": 0.92}, "log10_rate_constant_per_second": {"r²SCAN+rVV10": [8.9, 10.7, 11.9], "rev-vdW-DF2": [10.6, 12.1, 13.0], "optB88-vdW": [7.3, 9.4, 10.8], "spread": [3.3, 2.7, 2.2]}}, "log10_share_of_sites_taken_if_it_did_not_react": {"r²SCAN+rVV10": [-4.7, -6.6, -7.8], "rev-vdW-DF2": [-6.4, -7.9, -8.9], "optB88-vdW": [-3.1, -5.3, -6.7], "spread": [3.3, 2.6, 2.2]}}, "reactions": [{"equation": "Ru(EtCp)₂ → Ru(EtCp)* + EtCp*"}, {"equation": "Ru(EtCp)₂ → C₁₄H₁₇Ru* + H*, by C–H scission", "note": "By r²SCAN+rVV10 at 150 °C its H could return within a second, so its rate holds only if that H is carried off.", "vibrations": "estimated", "over_its_transition_state_from_the_bound_molecule": {"log10_prefactor_per_second_at_250_C": 12.5, "arrhenius_activation_energy_eV_at_250_C": {"r²SCAN+rVV10": 1.31, "rev-vdW-DF2": 1.4, "optB88-vdW": 1.53}, "log10_rate_constant_per_second": {"r²SCAN+rVV10": [-3.1, -0.1, 1.9], "rev-vdW-DF2": [-4.2, -1.0, 1.2], "optB88-vdW": [-5.7, -2.2, 0.1], "spread": [2.6, 2.1, 1.8]}}, "log10_reverse_rate_constant_per_second": {"r²SCAN+rVV10": [3.8, 5.4, 6.5], "rev-vdW-DF2": [4.3, 5.8, 6.9], "optB88-vdW": [3.6, 5.3, 6.4], "spread": [0.7, 0.5, 0.5]}, "log10_chance_that_a_colliding_molecule_reacts_before_it_leaves": {"r²SCAN+rVV10": [-12.0, -10.8, -10.0], "rev-vdW-DF2": [-14.7, -13.1, -11.9], "optB88-vdW": [-13.0, -11.6, -10.7], "spread": [2.7, 2.3, 1.9]}, "log10_rate_per_site_per_second_if_it_were_the_only_reaction": {"r²SCAN+rVV10": [-7.8, -6.7, -5.9], "rev-vdW-DF2": [-10.6, -8.9, -7.8], "optB88-vdW": [-8.8, -7.5, -6.6], "spread": [2.8, 2.2, 1.9]}}]}}, "on_the_layer_with_one_molecule_missing": {"the_layer_alone": {"room_above_the_roomiest_site_Å": 5.9, "work_function_eV": 3.91, "dipole_e_Å": 1.53}, "binding": {"origin": "It was proposed on the full layer, and DFT began from that layer's structures less the missing molecule, since the search here had found nothing as low.", "value": {"quantity": "adsorption energy of the whole precursor, which is negative where it binds", "eV": {"r²SCAN+rVV10": -1.33, "optB88-vdW": -1.44, "rev-vdW-DF2": -1.12}, "agreement": "The slab's 3 methods with dispersion agree on the sign, and span 0.32 eV, or 24% of r²SCAN+rVV10's value."}, "held_by": "no bond or hydrogen bond, going by distances", "shortest_distances_Å": {"its H to the face's Ir": 2.55}, "height_of_its_Ru_above_the_undisturbed_layer's_highest_heavy_atom_Å": -0.4, "bader_charge_of_the_bound_molecule_e": -0.05}, "reactions": [{"sort": "scission of its Ru–EtCp bond", "equation": "Ru(EtCp)₂ → Ru(EtCp)* + EtCp*"}], "not_searched": ["No further reaction was searched, since in the learned potential the precursor reacts freely with the face itself."], "rates": {"celsius": [150, 250, 350], "gas_pressure_Pa": 10, "log10_collisions_with_a_site_per_second": [4.2, 4.1, 4.1], "the_whole_molecule": {"vibrations": "estimated", "entropy_of_adsorption_J_per_mol_K_at_250_C_and_1_bar": -198, "desorption": {"log10_prefactor_per_second_at_250_C": 18.2, "arrhenius_activation_energy_eV_at_250_C": {"r²SCAN+rVV10": 1.22, "rev-vdW-DF2": 1.0, "optB88-vdW": 1.33}, "log10_rate_constant_per_second": {"r²SCAN+rVV10": [3.7, 6.5, 8.4], "rev-vdW-DF2": [6.3, 8.6, 10.1], "optB88-vdW": [2.4, 5.5, 7.5], "spread": [3.9, 3.1, 2.6]}}, "log10_share_of_sites_taken_if_it_did_not_react": {"r²SCAN+rVV10": [-0.1, -2.4, -4.3], "rev-vdW-DF2": [-2.1, -4.4, -6.0], "optB88-vdW": [0.0, -1.4, -3.4], "spread": [2.1, 3.0, 2.6]}}, "reactions": [{"equation": "Ru(EtCp)₂ → Ru(EtCp)* + EtCp*"}]}}, "run_times": ["annealing of the layer with the learned potential PET-MAD and D3(BJ), 2 runs (142 to 163 atoms): 230 to 664 s each on 16 vCPUs (AMD EPYC, Intel Xeon).", "search for the precursor's poses on the layer with the learned potential PET-MAD and D3(BJ), 2 runs (175 to 196 atoms): 893 to 1,021 s each on 16 vCPUs (AMD EPYC, Intel Xeon).", "search for the precursor's reaction in the layer with the learned potential PET-MAD and D3(BJ), 4 runs (175 to 196 atoms): 1,722 to 3,476 s each on 16 vCPUs (AMD EPYC, Intel Xeon).", "r²SCAN+rVV10 relaxation of a molecule in the DFT code, with the learned potential PET-MAD choosing the steps (33 atoms): 97 s on 16 vCPUs (AMD EPYC).", "r²SCAN+rVV10 single point of a molecule in the DFT code, with a search for lower electronic states (33 atoms): 42 s on 16 vCPUs (AMD EPYC).", "r²SCAN+rVV10 relaxation, with the learned potential PET-MAD choosing the steps, 15 runs (142 to 196 atoms): 133 to 3,564 s each on 16 vCPUs (AMD EPYC, Intel Xeon).", "anneals by molecular dynamics, and relaxations with a learned potential, and not DFT, 9 runs (175 to 196 atoms): 57 to 229 s each on one shared H100.", "r²SCAN+rVV10 single point, with a search for lower electronic states, 11 runs (142 to 196 atoms): 1,938 to 4,445 s each on 16 vCPUs (AMD EPYC, Intel Xeon).", "r²SCAN+rVV10 search for a saddle in the DFT code, with the learned potential PET-MAD choosing the steps, 4 runs (196 atoms): 453 to 974 s each on 16 vCPUs (AMD EPYC, Intel Xeon).", "r²SCAN+rVV10 held relaxation, with the learned potential PET-MAD choosing the steps, 3 runs (175 to 196 atoms): 383 to 1,093 s each on 16 vCPUs (AMD EPYC, Intel Xeon).", "a run of the DFT code that needed more memory (196 atoms): 1,163 s on 16 vCPUs (AMD EPYC).", "r²SCAN+rVV10 single point, with a search for lower electronic states (196 atoms): 997 s on 32 vCPUs (AMD EPYC).", "rev-vdW-DF2 single point, with a search for lower electronic states, 12 runs (142 to 196 atoms): 934 to 2,692 s each on 16 vCPUs (AMD EPYC, Intel Xeon).", "optB88-vdW single point, with a search for lower electronic states, 12 runs (142 to 196 atoms): 948 to 2,861 s each on 16 vCPUs (AMD EPYC, Intel Xeon).", "rev-vdW-DF2 single point of a molecule in the DFT code, with a search for lower electronic states (33 atoms): 40 s on 16 vCPUs (AMD EPYC).", "optB88-vdW single point of a molecule in the DFT code, with a search for lower electronic states (33 atoms): 45 s on 16 vCPUs (AMD EPYC)."]}